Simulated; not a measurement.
{"formula": "CaTiO3", "space_group": "Pm-3m", "property": "the cohesive energy, and the share of it that comes from correlation", "method": {"name": "AFQMC on cohesion, starting from the crystal as relaxed in r²SCAN", "program": "Our DFT code; VASP 6.6.1", "as_run": ["Our DFT code calculated the energy by auxiliary-field quantum Monte Carlo (AFQMC) for the structure that r²SCAN relaxed, in a supercell of 10 atoms at one k-point, with a basis made from PBEsol's orbitals. VASP carried it to the infinite crystal by the random-phase approximation (RPA) on Hartree–Fock orbitals."], "by_quantity": ["cohesive energy: AFQMC"], "in_general": "Auxiliary-field quantum Monte Carlo (AFQMC), without a constraint, in a supercell of up to 168 electrons, carried to the infinite crystal by Hartree–Fock and the random-phase approximation (RPA). It leaves out vibrations and spin–orbit coupling. Our DFT code does the random walk, with harder atomic datasets than a ground state's, at their own cutoff. VASP gives Hartree–Fock and the RPA. Our own scripts choose the supercells, extrapolate in the basis and the k-mesh, and add the parts.", "caveats": ["The error is judged from tests against measurements, the walk's noise and the supercell's shape."]}, "notes": ["Our DFT code calculated the energy by auxiliary-field quantum Monte Carlo (AFQMC) for the structure that r²SCAN relaxed, in a supercell of 10 atoms at one k-point, with a basis made from PBEsol's orbitals. VASP carried it to the infinite crystal by the random-phase approximation (RPA) on Hartree–Fock orbitals.", "The error is judged from tests against measurements, the walk's noise and the supercell's shape. Much of it cancels between two forms of one formula, whose corrections have differed by about 0.02 eV per atom in our runs. The walk had 195 orbitals, and was carried to a complete basis by walking with more for each electron in a cell of 5 atoms."], "caution": "Some of these results are doubtful; see the notes after them.", "values": {"cohesive_energy_by_AFQMC_in_eV_per_atom": 6.3, "correction_by_AFQMC_to_the_cohesive_energy_in_eV_per_atom": -0.14, "share_of_the_cohesive_energy_that_comes_from_correlation_in_%": 38}, "structure": {"cell": {"a": 3.852}, "sites": [["Ca", "1a", 0, 0, 0], ["Ti", "1b", 0.5, 0.5, 0.5], ["O", "3c", 0, 0.5, 0.5]], "relaxed_in": "r²SCAN", "starting_structure": "a calculated one from the Materials Project"}, "notes_on_the_results": {"notes": ["Cohesive energy by AFQMC: 6.30 ± 0.08 eV per atom, from free atoms that are calculated in the same way, without zero-point motion.", "r²SCAN itself gives 6.44 eV per atom, so the correction by AFQMC is −0.14 ± 0.08.", "That correction is under twice its error, so it doesn't quite settle whether the two methods disagree.", "On the same structure, Hartree–Fock gives 3.91 eV per atom, and with the RPA's correlation on its orbitals it gives 5.76. The walk adds 0.54 to that, since at a complete basis the RPA overstates the free atoms' correlation more than the crystal's. So correlation gives 38 ± 1% of the cohesive energy.", "In the walk of a free atom of Ti, our DFT code warned that another state lies near, and the error allows 0.3 eV for each such atom."], "on_the_method": {"caveats": ["At room temperature the crystal is orthorhombic, so a measurement may be of that form and not of this one."], "uncertainty_of_the_calculation": {"cohesive energy": "0.08 eV per atom"}}}, "run_times": {"this_calculation": ["Our DFT code, PBEsol ground state (5 atoms, 4×4×4 k-mesh): 1 s on 4 vCPUs (Intel Xeon).", "Our DFT code, free-projection AFQMC energy with its PBEsol orbitals, 2 runs (1 k-point): 5.4 min (10 atoms, 60 correlated electrons, 195 orbitals, statistical error of 1.5 meV per atom) and 23 min (5 atoms, 30 correlated electrons, 345 orbitals, statistical error of 2.1 meV per atom) on 32 vCPUs (AMD EPYC).", "Our DFT code, free-projection AFQMC energy with its PBEsol orbitals, 2 runs (5 atoms, 1 k-point, 30 correlated electrons): 56 s (98 orbitals, statistical error of 1.3 meV per atom) and 2.8 min (180 orbitals, statistical error of 1.9 meV per atom) on 16 vCPUs (AMD EPYC)."]}}